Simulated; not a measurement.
{"formula": "C10H8ClN3O2", "space_group": "P-1", "property": "refractive index and optical absorption", "method": {"name": "r²SCAN+rVV10 by independent particles, moved to HSE06's gap, without excitons, local fields, phonons or spin–orbit coupling", "program": "dft", "known_error": "In our tests on three crystals of molecules or rare-gas atoms the refractive index was 6 to 9% too high, partly because their relaxed cells are denser than the measured ones."}, "notes": ["Local fields, which are strong in a molecule or a molecular ion, would lower the index most along its bonds, and can halve the birefringence, though they hardly changed a carbonate's.", "The onsets rest on HSE06's gap, which is too narrow in such crystals, and leave out excitons, which lower a real edge and so take back much of that error, or reverse it. In our two tests, that gap lay 0.3 and 0.4 eV above the measured edge of absorption.", "Coordinates of k are in the reciprocal axes of the conventional cell."], "caution": "The crystal's structure or ground state is in some doubt; see the notes after the results.", "values": {"refractive_index_at_long_wavelengths": 1.91, "electronic_permittivity": 3.63, "refractive_index_at_589_nm": 2.14, "refractive_index_at_589_nm_by_polarisation": {"at 29° from a": 1.52, "at 11° from b": 1.93, "at 47° from c": 2.78}, "birefringence_at_long_wavelengths": 0.784, "birefringence_at_589_nm": 1.264, "abbe_number": null, "onset_of_direct_absorption_at_1_per_μm_eV": 2.66, "onset_above_band_gap_eV": 0.06, "onset_of_direct_absorption_at_10_per_μm_eV": 2.66, "direct_absorption_at_589_nm_per_μm": 0, "efficiency_of_an_ideal_solar_cell_0.5_μm_thick_by_direct_absorption_percent": 9.2}, "structure": {"cell": {"a": 7.378, "b": 7.845, "c": 9.273, "alpha": 99.39, "beta": 102.54, "gamma": 96.93}, "sites": [["C", "2i", 0.0105, 0.1616, 0.2533], ["C", "2i", 0.0473, 0.7111, 0.8262], ["C", "2i", 0.0698, 0.0136, 0.8012], ["C", "2i", 0.1832, 0.7609, 0.9611], ["C", "2i", 0.2041, 0.0631, 0.9362], ["C", "2i", 0.2606, 0.9371, 0.0189], ["C", "2i", 0.3103, 0.6438, 0.5874], ["C", "2i", 0.3337, 0.4778, 0.6398], ["C", "2i", 0.333, 0.9323, 0.5668], ["C", "2i", 0.4078, 0.8149, 0.6614], ["H", "2i", 0.0108, 0.4258, 0.2175], ["H", "2i", 0.0261, 0.1119, 0.7378], ["H", "2i", 0.1172, 0.1988, 0.3585], ["H", "2i", 0.2172, 0.3746, 0.5797], ["H", "2i", 0.266, 0.1989, 0.9806], ["H", "2i", 0.3414, 0.4961, 0.7604], ["H", "2i", 0.4327, 0.8902, 0.216], ["H", "2i", 0.465, 0.4361, 0.623], ["O", "2i", 0.2044, 0.8304, 0.447], ["O", "2i", 0.3694, 0.0909, 0.5822], ["N", "2i", 0.1917, 0.6485, 0.4628], ["N", "2i", 0.3922, 0.9843, 0.1568], ["N", "2i", 0.466, 0.1478, 0.2101], ["Cl", "2i", 0.2604, 0.6031, 0.0608]], "relaxed_in": "r²SCAN+rVV10", "starting_structure": "a measured one from the Crystallography Open Database"}, "ground_state": {"method": "r²SCAN+rVV10", "program": "dft", "energy_above_hull_meV_per_atom": 376, "magnetic_order": "none"}, "notes_on_the_results": {"notes": ["Every transition is moved up by 0.67 eV, which makes the least direct gap 2.66 eV, as in HSE06. The band gap in HSE06 is 2.60 eV, and without phonons nothing is absorbed between the two.", "The transition across r²SCAN+rVV10's least direct gap, at the zone-boundary point k = (0, 0.5, 0), is weak: its Kane energy 2|p|²/m is 0.90 eV, as a mean over polarisations. The first transition at that point whose mean Kane energy is 1 eV or more lies 0.71 eV higher. But absorption is strong just above that gap, so the transition across the least direct gap doesn't describe the edge.", "Some polarisation reaches 1 per μm at 2.66 eV, and each has done so by 3.40 eV. But they don't all reach it at once until 3.73 eV.", "Up to 10 eV, the mean ε₂, smoothed by 0.1 eV, has 7 peaks, of which the lowest in energy and the most prominent are 5.3 at 2.7 eV, 3.8 at 3.2 eV, 3.9 at 5.8 eV and 1.8 at 9.3 eV.", "The mean index rises by 0.6108 from 656 to 486 nm, for an Abbe number of 1.9, which doesn't count, since the crystal absorbs at or near those wavelengths.", "Sunlight (AM1.5G) offers 5.1 mA/cm² above the band gap of 2.60 eV, of which a film 500 nm thick on a mirror, with no reflection at its front, absorbs 4.4 by direct transitions. With only the radiative loss of a perfect absorber with that gap, a film's efficiency would be 9.2%.", "The remaining notes are on the crystal's structure and ground state.", "Its volume ends 6% smaller than in the measured structure from which it began. The calculation leaves out thermal and zero-point expansion.", "In our tests on crystals of molecules, so narrow a gap in r²SCAN+rVV10 was typically 25 to 40% narrower than HSE06's, which may itself be too narrow."]}, "run_times": {"this_property": ["HSE06 single point with band energies (48 atoms, 18 k-points, bands at 7 k-points): 22 s on 32 vCPUs (AMD EPYC).", "r²SCAN+rVV10 single point with independent-particle optics (48 atoms, 40 k-points, 203 bands, k·p interpolation between the k-points): 33 s on 16 vCPUs (AMD EPYC).", "r²SCAN+rVV10 single point with independent-particle optics (48 atoms, 40 k-points, 1 k-point for the optics, 64 empty bands): 34 s on 16 vCPUs (Intel Xeon).", "Together these used 30 vCPU-minutes."]}}